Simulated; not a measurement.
{"formula": "Ca5MnBr12", "space_group": "C2/m", "property": "magnetic ordering temperature, exchange couplings and magnons", "method": {"name": "r²SCAN+U+rVV10 (U = 1.7 eV on Mn) fit to collinear orders' energies, with a classical Monte Carlo", "program": "The DFT code and UppASD 6.0.2", "known_error": "On oxides and fluorides with a U it was mostly too low, and came within a quarter of the measured ordering temperature for 7 of 9 in our first test but only 1 of 11 in a second, where it gave 0.1 to 2 times the measured one, and it was far too high for a ferromagnetic iodide."}, "notes": ["These values belong to the calculated collinear order, which may well not be the real one, and another order would have others.", "The couplings are from the energies of collinear orders, with the relaxed crystal held. 10 runs were made, in cells of up to 36 atoms. The k-meshes have 12 points.", "The model leaves out anisotropy, which can hold a collinear order against a small gain.", "The Curie–Weiss temperature is much rougher than an ordering temperature, and can have the wrong sign where couplings compete.", "A coupling's neighbours are the number of such pairs that an atom of its first site has, on average.", "With the same couplings, quantum spins S would have mean-field and Curie–Weiss temperatures (S + 1)/S times as large as these classical ones.", "With a U the couplings and magnons may still be too strong. Classical spins order too low, which can hide that in the temperature.", "The remaining notes are on the crystal's structure and ground state.", "In our tests on five chlorides and bromides, the gap in r²SCAN with a U was up to 1.5 eV too narrow.", "r²SCAN+U+rVV10 can choose the wrong magnetic order, or give one to a crystal that really has none."], "caution": "Some of these results are doubtful; see the notes after them.", "values": {"curie_temperature_K": null, "mean_field_temperature_K": null, "curie_weiss_temperature_K": -0.23, "model_keeps_the_order": false, "magnon_bandwidth_meV": null, "mean_spins_with_what_they_induce_μB": {"Mn": 5.0}, "chief_couplings": [{"pair": "Mn–Mn", "distance_Å": 7.2, "neighbours": 6, "J_meV": -0.01}]}, "structure": {"cell": {"a": 7.205, "b": 12.479, "c": 12.752, "beta": 79.15}, "sites": [["Ca", "2a", 0, 0, 0], ["Ca", "4g", 0, 0.3334, 0], ["Ca", "4h", 0, 0.1667, 0.5], ["Mn", "2d", 0, 0.5, 0.5], ["Br", "4i", 0.1448, 0, 0.6213], ["Br", "4i", 0.2904, 0, 0.1269], ["Br", "8j", 0.117, 0.3426, 0.6213], ["Br", "8j", 0.2086, 0.167, 0.873]], "relaxed_in": "r²SCAN+U+rVV10 (U = 1.7 eV on Mn)", "starting_structure": "a calculated one from the Alexandria database"}, "ground_state": {"method": "r²SCAN+U+rVV10", "program": "dft", "energy_above_hull_meV_per_atom": 8, "magnetic_order": "ferromagnetic", "kind_of_order_is_decided_in_this_method": false}, "notes_on_the_results": {"notes": ["They are fitted to E = −Σ J e·e over pairs of unit vectors, so a positive J favours parallel spins. There are 3 couplings, out to 12.8 Å, which take in those of longer bonds. Of the couplings, 1 is too small to tell from none, and taken as none. The fit misses the energies by 0.00 meV per spin, where those energies span 0.04 meV per spin.", "All of one atom's couplings add up to: Mn −0.06 meV.", "Cooled in UppASD, the model ends in a spiral or canted state, 0.04 meV per spin below this order. In that state the Mn–Mn pairs at 7.20 Å that are parallel in this order have a mean cosine of −0.48.", "In a classical Monte Carlo (UppASD) the cooled state orders at 0.03 K, against 0.11 K in mean field. Since that state isn't the collinear order that was calculated, neither of its temperatures is given as a value. In one direction its order has next to no stiffness, since its layers or chains are hardly coupled or since couplings cancel, and a lone layer or chain of such spins never quite orders. So the Monte Carlo's figure is only an estimate: the temperature at which the order spreads across the finite sample that was simulated, or across one of its layers. Whether and where the real crystal orders would depend on its anisotropy and on quantum fluctuations, which are left out.", "The remaining notes are on the crystal's structure and ground state.", "The magnetic order is undecided, since the lowest states are too close to rank with confidence. The spins lie 7.2 Å or more apart and hardly couple, so they would be paramagnetic at all but the lowest temperatures.", "The gap depends on the order: in r²SCAN+U+rVV10 and on the same k-points, another state, with opposed spins and no net moment, has a gap that is 0.10 eV wider."]}, "run_times": {"this_property": ["r²SCAN+U+rVV10 single point, 10 runs (36 atoms, 12 k-points, spin-polarised): 9 to 25 s each on 16 vCPUs, summing to 2.5 min.", "UppASD, classical Heisenberg Monte Carlo temperature scan with the model's ground state (1 spin and 3 couplings per cell, supercells of some thousands of spins): 55 s on 16 vCPUs (AMD EPYC).", "Together these used 55 vCPU-minutes."]}}